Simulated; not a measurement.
{"formula": "Cd(C2H6OS)2(SCN)2", "space_group": "P-1", "property": "Seebeck coefficient against doping and temperature", "of": {"carriers": "holes"}, "method": {"name": "Boltzmann equation at a constant relaxation time, on r²SCAN's bands with spin–orbit coupling and without rVV10", "program": "The DFT code and BoltzTraP2 26.3.1", "known_error": "In our only tests with gaps over 1 eV in r²SCAN, on three oxides and TiCoSb, whose gaps reach 2.2 eV, it fell short of all 14 measured coefficients, typically by a third."}, "notes": ["BoltzTraP2 interpolated the bands from 336 k-points that symmetry leaves distinct, and misses further points near the edges by about 1 meV.", "Each mass is that of one parabolic band with as many holes and the same conductivity or Seebeck coefficient.", "The values without an axis are for grains of all orientations side by side. In so low a symmetry the axes are the conductivity's principal ones, which are found anew at each doping and temperature.", "While one sign of carrier conducts, the coefficient depends on how the relaxation time changes with energy, and not on its length. The second set of values has scattering in proportion to the density of states, which in doped crystals missed measurements by more, nearly always falling short, and sometimes had the wrong sign.", "Doping only moves the Fermi level in the static crystal's bands, which is crude at 10²¹ per cm³. Phonon drag and polarons are left out, and whether the crystal can be so doped or so heated isn't calculated.", "The remaining notes are on the crystal's structure and ground state.", "The gap in r²SCAN+rVV10 is typically 20 to 30% too narrow, by our tests."], "caution": "Some of these results are doubtful; see the notes after them.", "structure": {"cell": {"a": 5.837, "b": 7.786, "c": 8.081, "alpha": 112.37, "beta": 103.79, "gamma": 95.83}, "sites": [["N", "2i", 0.2532, 0.8104, 0.897], ["H", "2i", 0.0358, 0.7978, 0.5293], ["H", "2i", 0.1573, 0.435, 0.5891], ["H", "2i", 0.1198, 0.6043, 0.3608], ["H", "2i", 0.3203, 0.0752, 0.5406], ["H", "2i", 0.5257, 0.3003, 0.6869], ["H", "2i", 0.51, 0.1205, 0.772], ["Cd", "1a", 0, 0, 0], ["C", "2i", 0.0281, 0.332, 0.6006], ["C", "2i", 0.4078, 0.1806, 0.6843], ["C", "2i", 0.4116, 0.7742, 0.8327], ["O", "2i", -0.0069, 0.8984, 0.2345], ["S", "2i", 0.181, 0.2736, 0.7857], ["S", "2i", 0.3739, 0.284, 0.2615]], "relaxed_in": "r²SCAN+rVV10", "starting_structure": "a measured one from the Crystallography Open Database"}, "values": {"net_doping_per_cm3": [1e+18, 1e+19, 1e+20, 1e+21], "seebeck_coefficient_microvolt_per_K": {"300 K": [719, 521, 324, 137], "600 K": [783, 584, 386, 189], "900 K": [814, 616, 417, 219]}, "seebeck_coefficient_with_scattering_by_density_of_states_microvolt_per_K": {"300 K": [631, 433, 244, 99], "600 K": [743, 545, 348, 164], "900 K": [792, 594, 396, 202]}, "seebeck_coefficient_by_axis_microvolt_per_K": {"best conducting": {"300 K": [731, 532, 335, 140], "600 K": [784, 586, 387, 189], "900 K": [815, 616, 418, 220]}, "second": {"300 K": [704, 506, 310, 133], "600 K": [781, 583, 385, 189], "900 K": [809, 610, 412, 212]}, "third": {"300 K": [706, 508, 312, 127], "600 K": [779, 581, 383, 189], "900 K": [822, 624, 426, 230]}}, "conductivity_over_relaxation_time_1e18_per_ohm_m_s": {"300 K": [0.0064, 0.064, 0.63, 5.4], "600 K": [0.0045, 0.045, 0.44, 4.0], "900 K": [0.0035, 0.035, 0.34, 3.2]}, "conductivity_over_relaxation_time_by_axis_1e18_per_ohm_m_s": {"best conducting": {"300 K": [0.011, 0.11, 1.1, 9.6], "600 K": [0.0078, 0.078, 0.77, 7.1], "900 K": [0.006, 0.06, 0.6, 5.6]}, "second": {"300 K": [0.0058, 0.057, 0.56, 4.4], "600 K": [0.0038, 0.038, 0.38, 3.4], "900 K": [0.0029, 0.029, 0.29, 2.7]}, "third": {"300 K": [0.0028, 0.028, 0.27, 2.2], "600 K": [0.0018, 0.018, 0.18, 1.6], "900 K": [0.0014, 0.014, 0.14, 1.3]}}, "fermi_level_below_the_valence_band_top_eV": {"300 K": [-0.15, -0.09, -0.03, 0.05], "600 K": [-0.36, -0.24, -0.12, 0.01], "900 K": [-0.59, -0.42, -0.24, -0.05]}, "conductivity_mass_in_electron_masses": {"300 K": [4.4, 4.4, 4.5, 5.2], "600 K": [6.3, 6.3, 6.4, 7.0], "900 K": [8.1, 8.1, 8.2, 8.8]}, "seebeck_mass_in_electron_masses": {"300 K": [5.7, 5.7, 5.7, 5.3], "600 K": [4.7, 4.7, 4.7, 4.4], "900 K": [4.0, 4.0, 4.0, 3.8]}, "highest_power_factor_over_relaxation_time_1e10_W_per_m_K2_s": {"300 K": 11, "600 K": 14, "900 K": 15}, "doping_at_that_power_factor_per_cm3": {"300 K": 6e+20, "600 K": 1e+21, "900 K": 1e+21}, "seebeck_coefficient_at_that_power_factor_microvolt_per_K": {"300 K": 176, "600 K": 189, "900 K": 219}, "gap_of_these_bands_eV": 4.37}, "ground_state": {"method": "r²SCAN+rVV10", "program": "dft", "energy_above_hull_meV_per_atom": 238, "magnetic_order": "none"}, "notes_on_the_results": {"notes": ["The bands have a gap of 4.37 eV, against a gap of 4.37 eV without spin–orbit coupling.", "Within 0.3 eV of their top, the valence bands have maxima at the zone-boundary point k = (0, 0, 0.5) (one valley), at the zone-boundary point k = (0.5, 0, −0.5) (one valley, 0.03 eV lower), at a point near k = (−0.29, 0.17, 0.48) (2 valleys, 0.12 eV lower) and at the zone-boundary point k = (0, 0, 0.5) (one valley, 0.27 eV lower). Here k is in the reciprocal axes of the conventional cell. Valleys with a barrier of under 15 meV between them count as one.", "The highest power factor is sought among the dopings of 10¹⁷ to 10²¹ per cm³ that give the coefficient the carriers' own sign, and leave the Fermi level within 0.5 eV of the gap. At 600 and 900 K it is still rising at one of those limits.", "The remaining notes are on the crystal's structure and ground state.", "Its volume ends 6% smaller than in the measured structure from which it began. The calculation leaves out thermal and zero-point expansion."]}, "run_times": {"this_property": ["r²SCAN single point, 2 runs (27 atoms): 5 s (36 k-points) and 13 s (140 k-points) on 16 vCPUs (AMD EPYC).", "r²SCAN single point with band energies, 3 runs (27 atoms, 36 k-points): from 7 s (bands at 24 k-points) to 13 s (bands at 144 k-points) on 16 vCPUs (AMD EPYC), summing to 27 s.", "r²SCAN+SOC single point with band energies, 2 runs (27 atoms, 36 k-points): 31 s (bands at 71 k-points) and 74 s (bands at 297 k-points) on 16 vCPUs (AMD EPYC).", "BoltzTraP2, band interpolation and Boltzmann transport (27 atoms, 11 bands, 336 irreducible k-points): 5 s on 4 vCPUs (Intel Xeon).", "BoltzTraP2, band interpolation and search for valleys (27 atoms, 11 bands, 336 irreducible k-points): 2 s on 4 vCPUs (Intel Xeon).", "Together these used 40 vCPU-minutes."]}}